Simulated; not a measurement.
{"formula": "La4BiAsTe2", "space_group": "P2/m", "property": "plasma frequency and Fermi velocity", "method": {"name": "r²SCAN+rVV10", "program": "The DFT code and BoltzTraP2 26.3.1", "known_error": "In our tests on 28 metals, its plasma frequencies missed the measured ones by 13% in the median and were mostly too high, most of all in the magnets Fe and FeSn, at 1.7 and 2.6 times the measured."}, "notes": ["BoltzTraP2 interpolated the bands from 4222 irreducible k-points. The sums over the Fermi surface are at 300 K, without spin–orbit coupling. The plasma frequency is Drude's, unscreened. All electrons are taken to have one mean free path λ, which isn't calculated. Correlations that make electrons heavier are left out."], "structure": {"cell": {"a": 7.891, "b": 4.526, "c": 7.91, "beta": 109.16}, "sites": [["La", "2m", 0.2303, 0, 0.7307], ["La", "2n", 0.239, 0.5, 0.2598], ["Bi", "1a", 0, 0, 0], ["As", "1f", 0, 0.5, 0.5], ["Te", "1e", 0.5, 0.5, 0], ["Te", "1g", 0.5, 0, 0.5]], "relaxed_in": "r²SCAN+rVV10", "starting_structure": "a calculated one from the Alexandria database"}, "values": {"plasma_frequency_eV": 3.32, "rms_fermi_velocity_1e5_m_per_s": 5.51, "resistivity_times_mean_free_path_1e-16_ohm_m2": 25.6, "lowest_plasma_frequency_eV": 3.18, "highest_plasma_frequency_eV": 3.42, "resistivity_times_mean_free_path_along_best_axis_1e-16_ohm_m2": 24.4, "resistivity_times_mean_free_path_along_worst_axis_1e-16_ohm_m2": 27.1}, "ground_state": {"method": "r²SCAN+rVV10", "program": "dft", "energy_above_hull_meV_per_atom": 20, "magnetic_order": "none"}, "notes_on_the_results": {"notes": ["The plasma frequency is 3.42 eV along a, 3.37 along b and 3.18 normal to the ab plane, with a root mean square of 3.32. On their own k-mesh, these sums have 0.46 states per eV and atom at the Fermi level.", "The resistivity times λ is 24.4 × 10⁻¹⁶ Ω m² along a, 25.4 along b and 27.1 normal to the ab plane, with a harmonic mean of 25.6."]}, "run_times": {"this_property": ["r²SCAN+rVV10 single point with band energies, 10 runs (8 atoms, 168 k-points): from 10 s (bands at 78 k-points) to 71 s (bands at 2,111 k-points) on 16 vCPUs (AMD EPYC), summing to 5.1 min.", "BoltzTraP2, band interpolation and Boltzmann transport, 4 runs (8 atoms, 4 bands): from 4 s (78 irreducible k-points) to 15 s (1,584 irreducible k-points) on 4 vCPUs (AMD EPYC), summing to 28 s.", "BoltzTraP2, band interpolation and Boltzmann transport (8 atoms, 4 bands, 4,222 irreducible k-points): 81 s on 32 vCPUs (AMD EPYC).", "Together these used 2.1 vCPU-hours."]}}